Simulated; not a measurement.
{"material": "amorphous SiO₂/largely crystalline HfO₂ with an oxide layer of 50% B and 50% Y", "family": "dipole layers between amorphous silica and largely crystalline hafnia", "design": {"dopant": "B", "codopant": "Y", "share": 50}, "added_cations_1e14_per_cm2": {"B": 3.63, "Y": 3.63}, "method": "Learned potentials made this structure. NEP89 quenched the two films, and PET-MAD relaxed them, and then, with every mass set to 25 u, melted the middle of the stack at 5000 K, held it at 3200 K for 4.5 ps, cooled it to 1400 K in 9 ps and then to 100 K, and relaxed it. r²SCAN at 500 eV (PAW, Γ point, dipole correction) then relaxed it for up to 12 steps, towards 0.12 eV/Å. Atoms tagged 0 stayed where the potentials put them, and those tagged 2 moved as one body. The undoped stacks' and crystalline oxides' values were calculated beforehand in the DFT code, with the same PAW files. A threshold shift is the vacuum step of a blank, which is the same stack with a layer of HfO₂, less this stack's.", "check_against_measurements": "This method missed its check: for six elements, differences between mean shifts were 0.32 V off, where 0.25 was allowed and predicting no change gives 0.44. That supports a large change's direction, and not its size. The other quantities are unchecked. No measured shift was compared for B. Measured with Y alone, in other stacks: −0.14 V for 0.1 nm of its oxide, and −0.22 V for 0.7 nm (Zheng et al., IEEE Transactions on Electron Devices, 2022).", "limits": "There is no silicon channel, gate metal or fixed charge, and the layer was put at the interface by hand. The potentials have no explicit long-range electrostatics. PET-MAD's energies favour large dipoles more than r²SCAN's do, so it probably exaggerates differences between layers. The slab's free faces can set its gap. The melt's height is fixed by an assumed volume for each oxide, which the added thickness mostly repeats.", "note": "This is one small glass. Its step scatters from glass to glass by 0.6 to 1.2 V, depending on the layer, so only the mean of many is a prediction. A state's shares are as the DFT code divides it among the atoms, and another division would give other shares.", "zero_of_the_shifts": "The blank only adds HfO₂ to HfO₂, which should shift nothing, yet its vacuum step lies 0.26 ± 0.05 V from that of the stack with no layer, for an unknown cause. So the zero of these shifts is unsure by about that much, and those from the blank were mostly more negative than the measured ones. This layer's mean shift is negative from the blank and positive from the stack with no layer, so the calculation doesn't show which way it moves a threshold.", "threshold_shift_of_all_cells_V": {"mean": -0.194, "standard_error": 0.08, "cells": 128, "mean_from_the_stack_with_no_layer": 0.071}, "r2SCAN": {"vacuum_step_hafnia_less_silica_eV": -0.989, "slab_gap_eV": 4.377, "highest_filled_state_shares": {"Si": 0.0, "O": 0.96, "Hf": 0.04, "B": 0.0, "Y": 0.0}, "lowest_empty_state_shares": {"Si": 0.0, "O": 0.39, "Hf": 0.6, "B": 0.0, "Y": 0.01}, "threshold_shift_V": -0.537, "largest_force_left_eV_per_angstrom": 0.106, "dopants": {"B": {"effective_coordination_number": 2.95, "oxygen_bond_angstrom": 1.372, "share_of_its_oxygens_on_Si": 0.17, "share_of_its_oxygens_on_Hf": 0.67}, "Y": {"effective_coordination_number": 5.59, "oxygen_bond_angstrom": 2.279, "share_of_its_oxygens_on_Si": 0.45, "share_of_its_oxygens_on_Hf": 0.64}}, "Si_O_Si_bridges": 43, "oxygens_on_one_Si": 10, "O_O_bonds": 0}, "structure_from_the_learned_potentials": {"cell_angstrom": [10.5, 10.5, 29.0], "elements": "Si Si O O Si O Si O Si Si O O O O O O Si O O Si O O Si O O O O O Si O O O O Si O O Si Si O O Si O Si Si O O Si Si O O O O O O Si O O O O O O O Si O O Si O Si Si O O Si O O O Hf Hf O Hf Hf O Hf Hf O O O O O O Hf O O O O O O O O O Hf Hf O O O Hf Hf O O O Hf O O O O Hf O Hf O O Hf Hf O Hf Hf Hf Hf O O O O O Hf O Hf O O O O O Hf O O O Hf O O O O O O B B O B O Y O O O Y O B Y Y", "tags": "10101111000111100010000110110000000110011110001110101001110001100001000111221222111212212211122122212112111212222121112212112121112222112121112211111111111111111111", "positions_angstrom": [[0.704, 3.298, 11.954], [3.743, 7.962, 6.19], [9.81, 7.499, 13.853], [6.683, 7.696, 8.085], [8.771, 6.257, 14.111], [1.139, 7.787, 9.539], [7.918, 6.884, 11.392], [2.721, 5.635, 9.247], [7.82, 4.75, 7.243], [2.595, 2.684, 7.52], [5.491, 1.182, 6.357], [2.685, 0.168, 12.426], [4.936, 6.355, 15.295], [4.908, 0.518, 13.777], [6.853, 9.827, 9.925], [7.615, 5.301, 8.762], [2.109, 6.927, 8.5], [10.08, 1.79, 8.356], [6.523, 6.659, 10.56], [6.416, 6.373, 8.97], [4.412, 10.348, 8.319], [3.906, 3.559, 7.839], [4.159, 0.345, 6.782], [7.737, 8.393, 12.036], [6.76, 4.543, 14.47], [9.396, 4.462, 7.08], [4.211, 4.674, 13.123], [4.773, 0.283, 10.903], [6.806, 7.455, 6.474], [1.114, 6.364, 7.368], [6.284, 1.548, 8.853], [2.072, 2.208, 8.956], [2.573, 7.153, 5.338], [4.028, 4.717, 8.96], [5.128, 5.672, 8.307], [0.019, 3.015, 10.521], [10.015, 8.091, 9.628], [6.64, 1.864, 7.288], [7.368, 5.939, 6.218], [2.188, 3.813, 11.597], [1.097, 0.431, 12.22], [4.342, 2.369, 12.24], [7.992, 9.77, 11.101], [9.496, 8.738, 6.546], [3.752, 9.564, 5.89], [1.523, 3.654, 6.846], [4.178, 0.728, 12.335], [0.62, 1.84, 9.589], [4.488, 4.187, 10.417], [0.493, 5.216, 5.15], [8.11, 5.914, 12.645], [6.892, 3.44, 7.01], [0.78, 1.916, 12.826], [9.544, 8.254, 8.107], [1.056, 6.641, 5.776], [9.228, 6.894, 10.415], [9.425, 9.429, 10.364], [0.872, 0.579, 10.596], [3.296, 7.754, 7.755], [2.926, 1.389, 6.629], [8.011, 1.134, 6.89], [0.332, 9.846, 13.149], [3.761, 3.855, 11.831], [10.473, 7.84, 5.593], [5.292, 7.533, 5.858], [9.605, 1.288, 6.862], [10.063, 10.273, 6.48], [5.553, 0.225, 9.486], [0.107, 3.94, 6.142], [7.954, 8.522, 6.003], [10.096, 2.412, 5.754], [6.4, 5.738, 15.479], [3.014, 5.416, 19.115], [8.576, 6.128, 20.052], [1.856, 4.078, 22.033], [8.576, 0.576, 23.414], [4.458, 0.59, 19.724], [4.574, 7.582, 21.839], [3.329, 0.579, 23.424], [5.99, 2.328, 22.314], [10.113, 6.218, 18.048], [1.209, 8.214, 14.572], [1.526, 2.183, 18.529], [9.827, 4.081, 21.828], [0.08, 2.31, 20.078], [9.826, 0.58, 21.832], [4.625, 2.332, 23.791], [2.492, 7.224, 13.48], [4.575, 0.582, 21.836], [0.743, 5.829, 22.314], [0.801, 3.964, 18.165], [2.183, 9.907, 15.298], [7.907, 0.978, 18.736], [9.824, 7.58, 21.829], [1.855, 7.581, 22.034], [8.733, 9.095, 19.266], [9.873, 2.331, 23.788], [7.433, 9.33, 23.838], [7.433, 5.824, 23.843], [6.916, 9.598, 18.262], [5.99, 9.329, 22.316], [1.533, 7.913, 18.676], [4.35, 2.841, 15.577], [2.183, 2.329, 23.85], [10.048, 7.492, 19.622], [9.52, 0.439, 19.7], [6.694, 7.699, 18.004], [2.184, 9.329, 23.849], [0.163, 0.642, 18.036], [3.328, 7.579, 23.426], [7.105, 0.578, 22.023], [4.575, 4.086, 21.839], [1.855, 0.579, 22.036], [9.674, 5.119, 14.829], [0.742, 2.328, 22.318], [2.151, 1.584, 16.728], [7.101, 5.919, 18.721], [5.739, 5.442, 20.032], [9.874, 9.325, 23.789], [8.579, 7.575, 23.415], [9.841, 4.405, 19.633], [7.432, 2.326, 23.837], [0.495, 0.375, 16.046], [3.139, 5.735, 14.586], [0.742, 9.328, 22.317], [1.65, 5.914, 17.75], [7.105, 4.079, 22.024], [3.03, 2.266, 19.792], [5.637, 2.312, 20.064], [2.796, 9.97, 19.202], [7.102, 7.577, 22.03], [3.328, 4.078, 23.425], [9.874, 5.826, 23.786], [8.578, 4.076, 23.413], [0.657, 5.845, 20.29], [9.179, 1.009, 15.272], [4.625, 5.83, 23.8], [7.604, 6.852, 15.103], [2.182, 5.829, 23.845], [4.2, 4.091, 19.793], [7.509, 10.068, 16.178], [8.124, 3.948, 18.778], [4.627, 9.331, 23.795], [5.988, 5.826, 22.322], [5.868, 9.671, 20.051], [1.476, 4.522, 14.4], [7.008, 1.876, 15.815], [6.593, 5.051, 16.965], [10.306, 4.338, 12.75], [0.652, 9.418, 20.161], [1.781, 9.094, 19.305], [3.944, 3.662, 16.635], [5.224, 0.422, 17.787], [0.207, 4.644, 14.043], [8.057, 0.33, 12.291], [3.949, 0.602, 15.868], [3.046, 4.659, 16.51], [1.848, 6.89, 15.979], [10.256, 9.119, 15.837], [5.872, 2.791, 14.005], [4.534, 3.38, 17.855], [7.898, 0.843, 15.817], [8.706, 9.452, 14.043], [6.668, 2.642, 17.903]]}, "structure_after_r2SCAN": {"cell_angstrom": [10.5, 10.5, 29.0], "elements": "Si Si O O Si O Si O Si Si O O O O O O Si O O Si O O Si O O O O O Si O O O O Si O O Si Si O O Si O Si Si O O Si Si O O O O O O Si O O O O O O O Si O O Si O Si Si O O Si O O O Hf Hf O Hf Hf O Hf Hf O O O O O O Hf O O O O O O O O O Hf Hf O O O Hf Hf O O O Hf O O O O Hf O Hf O O Hf Hf O Hf Hf Hf Hf O O O O O Hf O Hf O O O O O Hf O O O Hf O O O O O O B B O B O Y O O O Y O B Y Y", "tags": "10101111000111100010000110110000000110011110001110101001110001100001000111221222111212212211122122212112111212222121112212112121112222112121112211111111111111111111", "positions_angstrom": [[0.688, 3.374, 11.946], [3.743, 7.962, 6.19], [9.852, 7.696, 13.792], [6.683, 7.696, 8.085], [8.817, 6.468, 14.055], [1.153, 7.804, 9.532], [7.928, 6.943, 11.357], [2.72, 5.631, 9.23], [7.82, 4.75, 7.243], [2.595, 2.684, 7.52], [5.491, 1.182, 6.357], [2.742, 0.096, 12.32], [4.916, 6.789, 14.998], [4.939, 0.733, 13.718], [6.836, 9.808, 9.888], [7.615, 5.301, 8.762], [2.109, 6.927, 8.5], [10.08, 1.79, 8.356], [6.526, 6.658, 10.559], [6.416, 6.373, 8.97], [4.412, 10.348, 8.319], [3.906, 3.559, 7.839], [4.159, 0.345, 6.782], [7.729, 8.444, 11.988], [6.67, 4.867, 14.324], [9.396, 4.462, 7.08], [4.184, 4.854, 13.003], [4.845, 0.464, 10.896], [6.806, 7.455, 6.474], [1.114, 6.364, 7.368], [6.284, 1.548, 8.853], [2.072, 2.208, 8.956], [2.573, 7.153, 5.338], [4.028, 4.717, 8.96], [5.128, 5.672, 8.307], [0.004, 3.027, 10.525], [10.034, 8.121, 9.619], [6.64, 1.864, 7.288], [7.368, 5.939, 6.218], [2.065, 4.119, 11.544], [1.179, 0.499, 12.152], [4.064, 2.481, 12.252], [7.993, 9.806, 11.052], [9.496, 8.738, 6.546], [3.752, 9.564, 5.89], [1.523, 3.654, 6.846], [4.162, 0.84, 12.299], [0.613, 1.868, 9.581], [4.467, 4.178, 10.408], [0.493, 5.216, 5.15], [8.213, 6.001, 12.607], [6.892, 3.44, 7.01], [1.028, 2.003, 12.771], [9.544, 8.254, 8.107], [1.056, 6.641, 5.776], [9.23, 6.928, 10.378], [9.433, 9.466, 10.329], [0.878, 0.599, 10.555], [3.296, 7.754, 7.755], [2.926, 1.389, 6.629], [8.011, 1.134, 6.89], [0.303, 10.016, 13.067], [3.632, 3.985, 11.786], [10.473, 7.84, 5.593], [5.292, 7.533, 5.858], [9.605, 1.288, 6.862], [10.063, 10.273, 6.48], [5.559, 0.238, 9.475], [0.107, 3.94, 6.142], [7.954, 8.522, 6.003], [10.096, 2.412, 5.754], [6.336, 6.113, 15.27], [3.038, 5.918, 18.885], [8.555, 6.612, 19.791], [1.816, 4.572, 21.768], [8.536, 1.071, 23.149], [4.426, 1.091, 19.483], [4.534, 8.076, 21.574], [3.289, 1.073, 23.159], [5.95, 2.822, 22.049], [10.093, 6.665, 17.807], [1.213, 8.521, 14.406], [1.493, 2.622, 18.263], [9.787, 4.575, 21.563], [0.049, 2.788, 19.808], [9.786, 1.074, 21.567], [4.585, 2.826, 23.525], [2.441, 7.515, 13.265], [4.535, 1.076, 21.571], [0.703, 6.323, 22.049], [0.801, 4.417, 17.911], [2.171, 10.23, 15.129], [7.883, 1.445, 18.477], [9.784, 8.074, 21.564], [1.815, 8.075, 21.769], [8.696, 9.573, 19.052], [9.833, 2.825, 23.523], [7.393, 9.824, 23.573], [7.392, 6.319, 23.578], [6.894, 10.046, 18.064], [5.95, 9.823, 22.051], [1.516, 8.406, 18.399], [4.372, 3.152, 15.423], [2.142, 2.823, 23.584], [10.019, 7.977, 19.359], [9.487, 0.924, 19.443], [6.699, 8.155, 17.729], [2.144, 9.824, 23.584], [0.114, 1.097, 17.774], [3.288, 8.073, 23.161], [7.065, 1.073, 21.758], [4.535, 4.58, 21.574], [1.815, 1.073, 21.771], [9.666, 5.325, 14.815], [0.702, 2.822, 22.053], [2.121, 1.981, 16.481], [7.071, 6.381, 18.48], [5.71, 5.924, 19.782], [9.834, 9.819, 23.524], [8.539, 8.069, 23.15], [9.816, 4.891, 19.354], [7.392, 2.82, 23.572], [0.488, 0.726, 15.802], [3.123, 6.058, 14.376], [0.701, 9.822, 22.052], [1.644, 6.351, 17.566], [7.065, 4.573, 21.759], [2.981, 2.744, 19.546], [5.617, 2.788, 19.825], [2.742, 10.498, 18.88], [7.062, 8.071, 21.765], [3.288, 4.573, 23.16], [9.834, 6.32, 23.52], [8.538, 4.57, 23.148], [0.65, 6.33, 20.013], [9.187, 1.306, 15.007], [4.585, 6.324, 23.535], [7.614, 7.162, 14.938], [2.142, 6.324, 23.58], [4.181, 4.559, 19.552], [7.489, 10.453, 15.958], [8.106, 4.433, 18.504], [4.587, 9.825, 23.53], [5.948, 6.32, 22.056], [5.82, 10.139, 19.818], [1.46, 4.84, 14.239], [7.073, 2.278, 15.568], [6.47, 5.479, 16.773], [10.166, 4.201, 12.843], [0.635, 9.907, 19.892], [1.745, 9.597, 19.014], [3.952, 4.019, 16.432], [5.23, 0.884, 17.576], [0.158, 4.778, 14.008], [8.045, 0.389, 12.214], [3.92, 0.914, 15.733], [3.074, 5.024, 16.284], [1.93, 7.25, 15.796], [10.255, 9.447, 15.717], [5.833, 3.105, 13.825], [4.524, 3.778, 17.664], [7.913, 1.211, 15.562], [8.633, 9.604, 14.024], [6.662, 3.094, 17.623]]}, "run_times": ["melt and quench of 2 cells with the learned potential PET-MAD, 64 runs (164 atoms): 2,114 to 5,485 s each on 4 vCPUs (AMD EPYC, Intel Xeon).", "r²SCAN relaxation, 128 runs (164 atoms): 118 to 1,173 s each on 16 vCPUs (AMD EPYC, Intel Xeon).", "HSE06 single point, 4 runs (164 atoms): 602 to 1,145 s each on 16 vCPUs (Intel Xeon)."]}